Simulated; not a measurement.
{"formula": "ZrTiCo4", "space_group": "F-43m", "property": "magnetic ground state among collinear orders", "method": {"name": "r²SCAN", "program": "dft", "known_error": "On metals of V to Ni other than oxides and halides in our tests, it told rightly whether a magnet has a net moment or is an antiferromagnet in 82 of 96, made strong magnets' net moments 14% too large on average, and gave moments to 13 of 22 that have no magnetic order. Its competing phases and elements may have used any of our builds. Put on one zero, their energies agreed within 0.13 meV per atom in nine of ten, but about one magnetic run in fifty ended in another state."}, "notes": ["The moments are spins alone, and a site's is that within a sphere whose radius is about 0.4 of its atom's shortest bond.", "The polarisation is averaged over about 0.1 eV.", "Moments that are too large can reverse the polarisation's sign, as they do in iron.", "r²SCAN puts the magnetic metals Cr, Fe and Co too low in energy beside many of their compounds, so one that has been made can seem unstable, most of all where that element is among its competing phases.", "In our tests r²SCAN made most magnetic metals' net moments too large, a few by over half. A weak moment can be several times too large, and even a large one may not be real."], "caution": "Some of these results are doubtful; see the notes after them.", "values": {"magnetic_order": "ferrimagnetic", "kind_of_order_is_decided_in_this_method": true, "net_moment_μB_per_formula_unit": 4.1, "magnetisation_T": 0.6, "site_moments_μB": {"Zr": -0.34, "Ti": -0.71, "Co": 1.48}, "spin_polarisation_at_fermi_level_percent": 8, "list_of_orders": [{"order": "the ground state's order (spins opposed in none of the Co–Co pairs at 2.41 Å, all of the Co–Ti pairs at 2.83 Å and none of the Co–Co pairs at 4.18 Å)", "energy_meV_per_magnetic_atom": 0}, {"order": "spins opposed in 1/4 of the Co–Co pairs at 2.41 Å, half of the Co–Ti pairs at 2.83 Å and half of the Co–Co pairs at 4.18 Å (0.2 μB on Ti)", "energy_meV_per_magnetic_atom": 66}, {"order": "spins opposed in 1/4 of the Co–Co pairs at 2.41 Å, 3/4 of the Co–Ti pairs at 2.83 Å and half of the Co–Co pairs at 4.18 Å (0.3 μB on Ti)", "energy_meV_per_magnetic_atom": 76}]}, "structure": {"cell": {"a": 6.824}, "sites": [["Zr", "4a", 0, 0, 0], ["Ti", "4c", 0.25, 0.25, 0.25], ["Co", "16e", 0.6248, 0.6248, 0.6248]], "relaxed_in": "r²SCAN", "starting_structure": "a calculated one from the Alexandria database"}, "ground_state": {"method": "r²SCAN", "program": "dft", "energy_above_hull_meV_per_atom": 63}, "notes_on_the_results": {"notes": ["By their coarse meshes of k-points, the list's energies can be several meV off.", "This is the lowest state found from 13 collinear starts. The list's distances and energies, per Co, are from rougher runs with fewer k-points, on the structure relaxed from parallel spins. Some spins of a parallel start turned over by themselves, so there is no relaxed parallel state to compare with. The list leaves out further states, from +93 up."]}}